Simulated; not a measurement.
{"step": "BC* → B* + C*", "face": "CsCl-type RuSi(110)", "about": "Part of a survey of atoms and small clusters of C, B, Si and P, some with N or O, which a precursor or co-reactant might leave in the thermal atomic layer deposition of RuSi on itself. The slab was cut from the crystal at rev-vdW-DF2's lattice (a = 2.931 Å), and is 6.3 Å thick, with its lowest 50% of atoms held and Ru and Si outermost. In rev-vdW-DF2 it had the lowest surface energy of 8 endings of 5 low-index faces that aren't polar, each in its smallest cell, at chemical potentials midway between those of the film's equilibria with its two neighbouring solids. In rev-vdW-DF2's tests of this slab with Cl, CO and an adatom, a finer k-mesh than the energies' moved an energy of adsorption by up to 0.03 eV (1.5%), a wider cell (where the site was the same) by 0.02 eV (1.1%), and more held layers by 0.04 eV (2.2%), where the percentages are of those energies' mean size. The film is taken to be this form of the crystal, though it may grow in another, or be amorphous.", "method": "Plane-wave PAW DFT in our DFT code. rev-vdW-DF2 made the structures and vibrations, from starts that learned potentials proposed, and r²SCAN+rVV10, optB88-vdW and RPBE are single points on those structures. optB88-vdW is close kin to rev-vdW-DF2, so their agreement shows little, and RPBE has no dispersion, so it binds large fragments too weakly. A star marks what is adsorbed. Each fragment is alone in its cell on a clean face, where a film that grows is crowded and rough. Energies are electronic, with no zero-point energy unless they say so. The slab is Ru32Si32, with its lowest 32 atoms held, in a cell of 0.97 nm² by 20 Å, with a dipole correction. Its k-mesh is 2×2 shifted for structures and 3×3 for energies, which are extrapolated from a Gaussian smearing of 0.2 eV. Each energy had a search for lower electronic states. rev-vdW-DF2's also tested for a magnet, and the other methods have spin only where it found one. Wavenumbers are with the slab held still, so by the reduced mass the stretch of a bond to one of its atoms is too low, by up to about half where that atom is much the lighter. Reactants and products are each at their lowest found, and apart, from runs that aren't among those timed here. Atoms count as bonded within 1.22 times the sum of their covalent radii plus 0.1 Å, and hollows of different stacking aren't told apart.", "search": "The learned potential PET-MAD began 18 scans and 40 guesses with the bonds half made, and refined the lowest, which it also tried at 24 other places. Another learned potential climbed from 32 copies of the lowest tops. DFT tried 1 of the lowest paths, and a lower one may exist. Moves between sites and conformers are taken to be faster than the step. One calculator jumped between all these structures, which is the likely cause of any warning on its trajectory's energy.", "known_errors": ["Against 15 barriers of small molecules on Ru, Rh, Ir and NiAl, derived from measurements (three are those of functionals that match molecular beams, one of them RPBE), the mean absolute error was 0.41 eV (46% of the mean size) in rev-vdW-DF2, 0.50 (55%) in r²SCAN+rVV10, 0.35 (39%) in optB88-vdW and 0.16 (18%) in RPBE. On average rev-vdW-DF2 put the 7 from the gas 0.56 eV (77%) too low, the 5 splittings on the surface 0.29 eV (31%) too low and the 3 recombinations 0.28 eV (22%) too high. In rev-vdW-DF2, 29 differences between them of over 0.2 eV (0.87 on average) were 58% off, and 86% had the right sign. So rev-vdW-DF2 missed our pass mark (0.2 eV and 25%, with differences under 50% off and 85% right in sign). RPBE met it. Trends between faces are barely tested. No measured case had a halogen, a precursor or a large ligand, or was on Mo or a silicide.", "No measured case had B, Si, P, a bare cluster or a C–C scission, and the error in an energy of formation grows with each atom.", "A random 162 steps were searched again on PET-MAD alone, about three times as hard and from another seed. In rev-vdW-DF2 its top was over 0.1 eV lower (about 14% of a typical barrier) in 24, and that much higher in 11. Only 10 of the lower ones were converged saddles that lead to the products, and those were at most 0.5 eV lower.", "As a test of the program alone, VASP made r²SCAN+rVV10 single points on the same structures for 1099 steps of smaller fragments without spin. Its barriers differed from our DFT code's by a mean 0.004 eV (0.6% of their mean size), and by at most 0.03."], "outcome": "The top is a saddle that was converged on DFT's forces, with a negative curvature along its mode. DFT relaxations from its two sides gave the structures before and after it. Those could stop at 0.05 eV/Å, so either may be a shelf and no true minimum.", "top_above_the_reactants_eV": {"rev-vdW-DF2": 1.27, "r²SCAN+rVV10": 1.2, "optB88-vdW": 1.36, "RPBE": 1.35, "range": "0.16 eV, 12% of their mean size (0.16 eV without RPBE)"}, "reaction_energy_eV": {"rev-vdW-DF2": 0.69, "r²SCAN+rVV10": 0.52, "optB88-vdW": 0.74, "RPBE": 0.87, "range": "0.35 eV, 50% of their mean size (0.22 eV without RPBE)", "signs": "agree"}, "rates": {"about": "By transition-state theory, at kT/h over the highest in free energy of the top and the two sides, with no tunnelling, diffusion or count of equivalent paths. Where two fragments meet, a constant is per site, and is to be multiplied by both coverages. The adsorbate's atoms vibrate harmonically on a rigid slab, with imaginary modes and those under 50 cm⁻¹ raised to that, which understates the entropy of what is loosely bound.", "°C": [200, 300, 400], "forward": {"rev-vdW-DF2_zero_point_change_to_the_top_eV": -0.04, "rev-vdW-DF2_prefactor_over_the_top_at_300_°C_per_s": "8.5e+12", "log10_rate_constant_per_s": {"rev-vdW-DF2": [-0.2, 2.1, 3.8], "r²SCAN+rVV10": [0.5, 2.7, 4.3], "optB88-vdW": [-1.2, 1.3, 3.1], "RPBE": [-1.0, 1.4, 3.2], "range": [1.7, 1.4, 1.2], "range_without_RPBE": [1.7, 1.4, 1.2]}}, "backward": {"rev-vdW-DF2_zero_point_change_to_the_top_eV": -0.04, "rev-vdW-DF2_prefactor_over_the_top_at_300_°C_per_s": "7.2e+12", "log10_rate_constant_per_s": {"rev-vdW-DF2": [7.1, 8.2, 8.9], "r²SCAN+rVV10": [6.0, 7.2, 8.1], "optB88-vdW": [6.6, 7.7, 8.5], "RPBE": [8.2, 9.1, 9.7], "range": [2.2, 1.9, 1.6], "range_without_RPBE": [1.1, 1.0, 0.8]}}}, "in_rev-vdW-DF2": {"apart": {"BC*": "B to 3 Ru and 2 Si; C to 2 Ru and 1 Si", "B*": "B to 3 Ru and 2 Si", "C*": "C to 3 Ru and 2 Si"}, "along_the_path": {"before": {"eV_against_the_top_on_the_structures_mesh": -0.5, "parting_B1–C2_Å": 1.46, "bonded": "B to 2 Ru and 1 Si; C to 1 Ru and 2 Si"}, "top": {"eV_against_the_top_on_the_structures_mesh": 0.0, "parting_B1–C2_Å": 2.08, "bonded": "B to 2 Ru and 1 Si; C to 3 Ru and 2 Si"}, "after": {"eV_against_the_top_on_the_structures_mesh": -0.33, "parting_B1–C2_Å": 3.05, "bonded": "B to 2 Ru and 1 Si; C to 3 Ru and 2 Si"}}, "at_the_top": {"bonds_to_the_slab_Å": {"B1–Ru(s)": [1.98, 2.02], "B1–Si(s)": [2.05], "C2–Si(s)": [1.86, 1.87], "C2–Ru(s)": [2.15, 2.23, 2.25]}, "bader_charge_e": -1.88, "bader_charges_e": {"B1": -0.11, "C2": -1.77}, "work_function_eV": {"clean": 5.14, "with_it": 5.1}, "d_band_centre_of_the_bonded_atoms_when_clean_eV": -1.4, "largest_move_of_a_slab_atom_Å": 0.54, "wavenumbers_cm-1": "128i 318 482 533 581 764", "structure_Å": "B1 0.00 0.00 1.08; C2 0.43 -1.78 0.09; Si(s) 1.78 -0.49 0.20; Ru(s) 0.41 1.62 -0.06; Ru(s) -1.39 -0.67 -0.16; Ru(s) 0.45 -1.86 -2.13; Si(s) -0.56 -3.35 0.15; Ru(s) 2.22 -3.12 -0.16"}}, "notes_on_the_results": {"doubts": ["BC* moves an atom of the slab by 1.61 Å, so it doesn't simply lie on the face as that was cut."]}, "run_times": ["a search for a fragment's poses with the learned potential PET-MAD (66 atoms): 91 s on 16 vCPUs (AMD EPYC).", "a search for a step's saddles with the learned potential PET-MAD (66 atoms): 264 s on 16 vCPUs (Intel Xeon).", "rev-vdW-DF2 search for a saddle and its ends in our DFT code, with the learned potential PET-MAD choosing the steps (66 atoms): 378 s on 16 vCPUs (Intel Xeon).", "rev-vdW-DF2 relaxation of a slab in our DFT code (64 atoms): 22 s on 16 vCPUs (AMD EPYC).", "rev-vdW-DF2 single point on a slab in our DFT code, with a search for lower electronic states, 3 runs (64 to 66 atoms): 17 to 206 s each on 16 vCPUs (AMD EPYC, Intel Xeon).", "r²SCAN+rVV10 single point on a slab in our DFT code, with a search for lower electronic states, 2 runs (64 to 66 atoms): 117 to 308 s each on 16 vCPUs (Intel Xeon).", "optB88-vdW single point on a slab in our DFT code, with a search for lower electronic states, 2 runs (64 to 66 atoms): 28 to 31 s each on 16 vCPUs (AMD EPYC).", "RPBE single point on a slab in our DFT code, with a search for lower electronic states, 2 runs (64 to 66 atoms): 22 to 24 s each on 16 vCPUs (AMD EPYC).", "searches for saddles and their ends with a learned potential, and not DFT (66 atoms): 20 s on one shared H100.", "rev-vdW-DF2 force constants of an adsorbate by finite differences in our DFT code (66 atoms): 115 s on 16 vCPUs (AMD EPYC)."]}